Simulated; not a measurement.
{"formula": "Ti2Pd3Ag", "space_group": "P4/mmm", "property": "plasma frequency and Fermi velocity", "method": {"name": "r²SCAN", "program": "The DFT code and BoltzTraP2 26.3.1", "known_error": "In our tests on 28 metals, its plasma frequencies missed the measured ones by 13% in the median and were mostly too high, most of all in the magnets Fe and FeSn, at 1.7 and 2.6 times the measured."}, "notes": ["BoltzTraP2 interpolated the bands from 510 irreducible k-points. The sums over the Fermi surface are at 300 K, without spin–orbit coupling. The plasma frequency is Drude's, unscreened. All electrons are taken to have one mean free path λ, which isn't calculated. Correlations that make electrons heavier are left out."], "caution": "The crystal's structure or ground state is in some doubt; see the notes after the results.", "structure": {"cell": {"a": 3.133, "c": 9.69}, "sites": [["Ti", "2g", 0, 0, 0.1697], ["Pd", "1c", 0.5, 0.5, 0], ["Pd", "2h", 0.5, 0.5, 0.3164], ["Ag", "1b", 0, 0, 0.5]], "relaxed_in": "r²SCAN", "starting_structure": "a calculated one from the Alexandria database"}, "values": {"plasma_frequency_eV": 3.92, "rms_fermi_velocity_1e5_m_per_s": 3.22, "resistivity_times_mean_free_path_1e-16_ohm_m2": 11.5, "lowest_plasma_frequency_eV": 3.52, "highest_plasma_frequency_eV": 4.1, "resistivity_times_mean_free_path_along_best_axis_1e-16_ohm_m2": 10.6, "resistivity_times_mean_free_path_along_worst_axis_1e-16_ohm_m2": 13.9}, "ground_state": {"method": "r²SCAN", "program": "dft", "energy_above_hull_meV_per_atom": 78, "magnetic_order": "none"}, "notes_on_the_results": {"notes": ["The plasma frequency is 4.10 eV in the ab plane and 3.52 along c, with a root mean square of 3.92. On their own k-mesh, these sums have 0.90 states per eV and atom at the Fermi level.", "The resistivity times λ is 10.6 × 10⁻¹⁶ Ω m² in the ab plane and 13.9 along c, with a harmonic mean of 11.5.", "The remaining notes are on the crystal's structure and ground state.", "Started from a learned potential's guess instead, DFT relaxes the crystal into another form, with space group P4/mmm and 15.76 Å³ per atom, which is 21 meV per atom lower, and which the energy above the hull doesn't count."]}, "run_times": {"this_property": ["r²SCAN single point with band energies, 4 runs (6 atoms, 486 k-points): from 23 s (bands at 84 k-points) to 65 s (bands at 320 k-points) on 4 vCPUs (Intel Xeon), summing to 2.8 min.", "r²SCAN single point with band energies (6 atoms, 486 k-points, bands at 510 k-points): 9 s on 16 vCPUs (Intel Xeon).", "BoltzTraP2, band interpolation and Boltzmann transport, 3 runs (6 atoms, 5 bands): from 4 s (84 irreducible k-points) to 7 s (510 irreducible k-points) on 4 vCPUs (AMD EPYC), summing to 16 s.", "Together these used 15 vCPU-minutes."]}}